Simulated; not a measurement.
{"formula": "ZnTa2O6", "space_group": "Pbcn", "property": "point defect", "of": {"defect": "Sm on Zn's site"}, "method": {"name": "HSE06 supercell at one k-point, with the atoms held where r²SCAN left them after a search in PBEsol, and corrected for its size, with the 4f electrons of Sm held in the core, as many as Sm³⁺ has", "program": "VASP 6.6.1, with our DFT code for the band gap and the permittivities, and pydefect 0.10.1 for the correction", "known_error": "This sort of defect wasn't checked systematically, but donors' levels deeper than 0.1 eV were 0.3 eV from measured ones on average, and anion vacancies' 0.5 eV; any level at which the 4f shell of Sm gains or loses an electron is missing, and so is any charge that needs one."}, "notes": ["Charges from +1 to −1 were calculated, in a supercell of 144 atoms whose images lie 10.1 Å apart. There, at one mean-value k-point, away from Γ, VASP relaxed ten defect structures with PBEsol, and then, with r²SCAN, the best at each charge that the defect held. A relaxation stops, often at its first step in the second functional, once it is predicted to gain under 4 meV more in the first or 8 meV in the second, and that gain is counted. One that runs out of steps may have up to 50 meV left. The size correction (after Kumagai and Oba) uses a static permittivity of 27 to 52 by axis.", "Only the nearest neighbours are listed, so longer bonds may be left out.", "In such a compound of Ta, HSE06's gap may be too wide as well as too narrow, and the levels' depths err with it.", "The remaining notes are on the crystal's structure and ground state.", "In a wide-gap oxide of Ti, V, Nb, Ta, Mo or W, the gap in r²SCAN is typically 0 to 15% below the measured edge of absorption, by our tests."], "caution": "Some of these results are doubtful; see the notes after them.", "values": {"host_band_gap_eV": 4.65, "stable_charges": [1, 0], "transition_levels": [{"charges": "+1/0", "above_valence_band_eV": null, "below_conduction_band_eV": null}]}, "structure": {"cell": {"a": 4.707, "b": 17.119, "c": 5.059}, "sites": [["Zn", "4c", 0, 0.1022, 0.25], ["Ta", "4c", 0, 0.444, 0.25], ["Ta", "4c", 0, 0.7802, 0.25], ["O", "8d", 0.2187, 0.4646, 0.5719], ["O", "8d", 0.2299, 0.1286, 0.5987], ["O", "8d", 0.239, 0.2106, 0.0738]], "relaxed_in": "r²SCAN", "starting_structure": "a measured one from the Crystallography Open Database"}, "ground_state": {"method": "r²SCAN", "program": "our DFT code", "energy_above_hull_meV_per_atom": 0, "magnetic_order": "none"}, "notes_on_the_results": {"notes": ["VASP then ran HSE06 on two of the defect's structures and on the perfect cell, with the atoms held. Those are the states that were stable in r²SCAN or might become so, and the hybrid hasn't tested any other charge. The valence-band top is the perfect cell's highest level, moved by r²SCAN's step from its k-point to the true top, and the gap of 4.7 eV is HSE06's by our DFT code. These values leave out spin–orbit coupling, which narrows the ground state's gap by 0.09 eV.", "A carrier is widely spread in the hybrid. In so small a cell its exchange with itself and the size correction then make its level too deep, so that isn't settled.", "As the Fermi level rises through the gap, the defect's charge goes from +1 to 0. (+1/0) isn't settled, and came out 4.55 eV above the valence-band top and 0.10 eV below the conduction-band bottom. No negative state was found to be stable in the gap.", "Counting from the valence-band top, the study from r²SCAN's energies, in the same gap, has (+1/0) not settled.", "At a charge of +1, it has 6 O at 2.14 to 2.45 Å, where Zn had 6 O at 1.97 to 2.35 Å. At a charge of 0, with one unpaired electron and 79% of the atoms' spin on eight Ta, it has 6 O at 2.14 to 2.44 Å, where Zn had 6 O at 1.97 to 2.35 Å.", "At a charge of 0 a carrier has a wide orbital, which in so small a cell gains up to 0.08 eV too much by exchange with itself, so it may be bound that much less. At a charge of 0 the structure wasn't relaxed in the hybrid, and may spread the electron too far in so polar a crystal, so its level may be deeper.", "The 4f electrons of Sm are held in the core, so any band edge, level or trapping that they would bring is left out. At a charge of −1 the extra electrons spread widely from each of the search's usual starting structures that settled in PBEsol, whose conduction band lies too low. A DX centre isn't ruled out."]}, "run_times": {"this_property": ["Our DFT code, r²SCAN single point (36 atoms, 24 k-points): 17 s on 4 vCPUs (AMD EPYC).", "Our DFT code, HSE06 single point with band energies (36 atoms, 18 k-points, bands at 5 k-points): 3.6 min on 16 vCPUs (AMD EPYC).", "Our DFT code, r²SCAN single point with band energies (36 atoms, 50 k-points, bands at 4 k-points): 11 s on 16 vCPUs (AMD EPYC).", "Our DFT code, r²SCAN DFPT Γ-point phonons, permittivity and Born charges with their ground state (36 atoms, 24 k-points, further k-points of its own for the field's response): 2.3 min on 16 vCPUs (AMD EPYC).", "pydefect, finite-size charge corrections, 16 runs: 2 to 6 s each on 4 vCPUs (AMD EPYC), summing to 60 s.", "Its runs, timed or not, include those on the perfect crystal, and the semilocal search for the defect's structures."]}}